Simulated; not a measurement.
{"formula": "HfTiBiP", "space_group": "P-3m1", "property": "plasma frequency and Fermi velocity", "method": {"name": "r²SCAN", "program": "The DFT code and BoltzTraP2 26.3.1", "known_error": "In our tests on 28 metals, its plasma frequencies missed the measured ones by 13% in the median and were mostly too high, most of all in the magnets Fe and FeSn, at 1.7 and 2.6 times the measured."}, "notes": ["BoltzTraP2 interpolated the bands from 2888 irreducible k-points. The sums over the Fermi surface are at 300 K, without spin–orbit coupling. The plasma frequency is Drude's, unscreened. All electrons are taken to have one mean free path λ, which isn't calculated. Correlations that make electrons heavier are left out."], "values": {"plasma_frequency_eV": 2.26, "rms_fermi_velocity_1e5_m_per_s": 3.7, "resistivity_times_mean_free_path_1e-16_ohm_m2": 39.2, "lowest_plasma_frequency_eV": 2.08, "highest_plasma_frequency_eV": 2.35, "resistivity_times_mean_free_path_along_best_axis_1e-16_ohm_m2": 36.1, "resistivity_times_mean_free_path_along_worst_axis_1e-16_ohm_m2": 47.3}, "structure": {"cell": {"a": 3.755, "c": 13.125}, "sites": [["Hf", "2d", "1/3", "2/3", 0.1026], ["Ti", "2d", "1/3", "2/3", 0.4088], ["Bi", "2d", "1/3", "2/3", 0.7383], ["P", "1a", 0, 0, 0], ["P", "1b", 0, 0, 0.5]], "relaxed_in": "r²SCAN", "starting_structure": "a calculated one from the Open Quantum Materials Database"}, "ground_state": {"method": "r²SCAN", "program": "dft", "energy_above_hull_meV_per_atom": 35, "magnetic_order": "none"}, "notes_on_the_results": {"notes": ["The plasma frequency is 2.35 eV in the ab plane and 2.08 along c, with a root mean square of 2.26. On their own k-mesh, these sums have 0.29 states per eV and atom at the Fermi level.", "The resistivity times λ is 36.1 × 10⁻¹⁶ Ω m² in the ab plane and 47.3 along c, with a harmonic mean of 39.2."]}, "run_times": {"this_property": ["r²SCAN single point with band energies (8 atoms, 324 k-points, bands at 69 k-points): 13 s on 4 vCPUs (AMD EPYC).", "r²SCAN single point with band energies, 9 runs (8 atoms, 324 k-points): from 10 s (bands at 320 k-points) to 30 s (bands at 1,444 k-points) on 16 vCPUs, summing to 2.4 min.", "BoltzTraP2, band interpolation and Boltzmann transport, 5 runs (8 atoms, 9 bands): from 3 s (69 irreducible k-points) to 53 s (2,888 irreducible k-points) on 4 vCPUs (Intel Xeon), summing to 71 s.", "Together these used 44 vCPU-minutes."]}}